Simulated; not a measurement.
{"material": "Ni(111) on RuB₂(110) (ruthenium diboride structure)", "family": "metal films on ceramics with which they would react", "design": {"metal": "Ni(111)", "substrate": "RuB2(110)"}, "interface": "Ni(111) on RuB₂(110) (ruthenium diboride structure)", "metal_structure": "fcc", "model": "A clean film on a clean face, at 0 K. It is strained to a common cell with at least six of its atoms to a layer, and never to a smaller one or a multiple of that, even where the two lattices match, so it usually meets the face at many different sites. The work of adhesion is the work to part them, or twice the metal's surface energy if that is less. The contact angle follows from it by the Young–Dupré equation.", "method": "r²SCAN+rVV10 with PAW at 450 eV, in the DFT code. The learned potential PET-MAD searched for the face's reconstruction and the film's placing, and DFT relaxed the lowest that it found, with the ceramic's lower half held and the film's outer layers rigid. There is no dipole correction. Each material's crystal and surface energy, and an insulator's band edges, were calculated once beforehand, and aren't among this design's timed runs.", "check_against_measurements": {"summary": "This method failed its check. On 45 pairs that would react, changes in the work of adhesion were 1.3 J/m² from those of liquid drops, mostly read at second hand, where 0.45 was allowed and predicting none gives 0.94. Under half of the large changes had the right sign. The drops' works were divided by 0.78, for temperature. A real drop lies on the products of its reaction, while this film lies on the unreacted crystal. The angle was not scored, and the height and any barrier are unchecked.", "properties": {}}, "known_limit": "The work to part is the strained film's, while the metal's surface energy is the unstrained one. The contact angle, the cap on the work of adhesion and any interface energy therefore mix the two, and may be biased where the strain changes the film's area by over 5%, as it does in this cell. The size of that bias wasn't calculated.", "warnings": ["The pair was screened for reactions by a potential with no spin, which can miss this metal's."], "work_of_adhesion_J_per_m2": 4.32, "work_to_part_J_per_m2": 4.32, "work_to_part_before_sides_relax_J_per_m2": 4.81, "work_to_part_by_PET_MAD_J_per_m2": 4.22, "given_back_as_sides_relax_J_per_m2": {"film": 0.17, "ceramic": 0.33}, "contact_angle_degrees": 42, "metal_surface_energy_J_per_m2": 2.47, "ceramic_surface_energy_mean_of_both_faces_J_per_m2": 2.53, "first_layer_above_highest_ceramic_atom_angstrom": 1.6, "first_layer_to_nearest_ceramic_atom": {"Ni–B": {"least_angstrom": 1.92, "mean_angstrom": 2.12, "film_atoms": 16, "film_atoms_near_the_least": 11, "near_means_within_angstrom": 0.35}, "Ni–Ru": {"least_angstrom": 2.46, "mean_angstrom": 2.65, "film_atoms": 16, "film_atoms_near_the_least": 13, "near_means_within_angstrom": 0.35}}, "in_the_top_angstrom_of_a_cell_of_the_bare_face": "4 B and 2 Ru", "area_angstrom2": 87.9, "film_principal_strains": [0.0672, -0.0105], "angle_as_laid_between_film_shortest_in_plane_bond_and_face_shortest_repeat_degrees": 15.1, "k_mesh": [4, 2, 1], "crystals": ["RuB₂ is indexed in Pmmn, with a = 2.862 Å, b = 4.634 Å, c = 4.035 Å, as DFT relaxed it. It started from the Crystallography Open Database's entry 1510818, which PET-MAD relaxed first."], "structure_relaxed_by_PET_MAD": {"cell_angstrom": [[-5.447, 4.035, 0.0], [-5.447, -12.104, 0.0], [0.0, 0.0, 26.759]], "elements": ["B", "B", "B", "B", "B", "B", "B", "B", "Ru", "Ru", "Ru", "Ru", "Ru", "Ru", "Ru", "Ru", "B", "B", "B", "B", "B", "B", "B", "B", "B", "B", "B", "B", "B", "B", "B", "B", "Ru", "Ru", "Ru", "Ru", "Ru", "Ru", "Ru", "Ru", "B", "B", "B", "B", "B", "B", "B", "B", "B", "B", "B", "B", "B", "B", "B", "B", "Ru", "Ru", "Ru", "Ru", "Ru", "Ru", "Ru", "Ru", "B", "B", "B", "B", "B", "B", "B", "B", "B", "B", "B", "B", "B", "B", "B", "B", "Ru", "Ru", "Ru", "Ru", "Ru", "Ru", "Ru", "Ru", "B", "B", "B", "B", "B", "B", "B", "B", "Ni", "Ni", "Ni", "Ni", "Ni", "Ni", "Ni", "Ni", "Ni", "Ni", "Ni", "Ni", "Ni", "Ni", "Ni", "Ni", "Ni", "Ni", "Ni", "Ni", "Ni", "Ni", "Ni", "Ni", "Ni", "Ni", "Ni", "Ni", "Ni", "Ni", "Ni", "Ni", "Ni", "Ni", "Ni", "Ni", "Ni", "Ni", "Ni", "Ni", "Ni", "Ni", "Ni", "Ni", "Ni", "Ni", "Ni", "Ni", "Ni", "Ni", "Ni", "Ni", "Ni", "Ni", "Ni", "Ni", "Ni", "Ni", "Ni", "Ni", "Ni", "Ni", "Ni", "Ni"], "positions_angstrom": [[-7.119, -6.628, 5.5], [-7.119, -2.593, 5.5], [-7.119, -10.663, 5.5], [-1.672, -2.593, 5.5], [-4.396, -9.51, 5.5], [-4.396, -5.475, 5.5], [-4.396, 2.594, 5.5], [-4.396, -1.441, 5.5], [-7.941, -4.648, 5.904], [-2.494, -4.648, 5.904], [-7.941, -8.683, 5.904], [-2.494, -0.614, 5.904], [-5.218, -11.49, 5.906], [-5.218, -7.455, 5.906], [-5.218, 0.614, 5.906], [-5.218, -3.42, 5.906], [-5.989, -5.476, 6.182], [-5.989, -1.441, 6.182], [-5.989, -9.51, 6.182], [-5.989, 2.594, 6.182], [-8.714, -6.627, 6.18], [-3.267, -6.627, 6.18], [-3.267, 1.442, 6.18], [-3.267, -2.593, 6.18], [-5.612, -6.604, 7.791], [-5.612, -2.57, 7.791], [-5.612, -10.639, 7.791], [-5.612, 1.465, 7.791], [-8.335, -5.5, 7.791], [-2.888, -5.5, 7.791], [-8.335, -9.535, 7.791], [-2.888, -1.465, 7.791], [-6.379, -4.644, 8.297], [-6.379, -0.609, 8.297], [-6.379, -8.679, 8.297], [-0.932, -0.609, 8.297], [-9.101, -7.46, 8.296], [-3.655, -7.46, 8.296], [-3.655, 0.609, 8.296], [-3.655, -3.425, 8.296], [-4.43, -9.532, 8.753], [-4.43, -5.498, 8.753], [-4.43, 2.572, 8.753], [-4.43, -1.463, 8.753], [-7.154, -6.607, 8.753], [-7.154, -2.572, 8.753], [-7.154, -10.642, 8.753], [-1.707, -2.572, 8.753], [-9.531, -6.596, 10.234], [-4.106, -6.596, 10.239], [-4.083, 1.469, 10.219], [-4.096, -2.569, 10.223], [-6.82, -5.503, 10.241], [-6.819, -1.47, 10.224], [-6.811, -9.539, 10.226], [-1.357, -1.474, 10.22], [-4.876, -8.679, 10.709], [-4.884, -4.643, 10.711], [-4.86, 3.42, 10.69], [-4.863, -0.612, 10.693], [-7.59, -7.455, 10.731], [-7.612, -3.419, 10.709], [-2.151, 0.6, 10.672], [-2.143, -3.43, 10.691], [-8.366, -5.503, 11.23], [-2.92, -5.497, 11.198], [-8.349, -9.553, 11.188], [-2.906, -1.483, 11.172], [-5.642, -6.595, 11.239], [-5.648, -2.557, 11.184], [-5.633, -10.639, 11.187], [-5.625, 1.471, 11.18], [-8.014, -6.584, 12.783], [-8.016, -2.54, 12.741], [-2.547, 1.465, 12.741], [-2.529, -2.571, 12.707], [-5.288, -9.555, 12.743], [-5.297, -5.484, 12.786], [-5.241, 2.523, 12.758], [-5.285, -1.471, 12.717], [-8.822, -4.604, 13.112], [-3.31, -4.566, 13.066], [-8.779, -8.663, 13.056], [-3.27, -0.613, 13.059], [-6.062, -7.478, 13.147], [-6.081, -3.428, 13.062], [-6.055, -11.561, 13.026], [-6.015, 0.547, 13.042], [-6.874, -5.432, 13.764], [-6.864, -1.425, 13.748], [-6.853, -9.575, 13.669], [-1.347, -1.524, 13.656], [-9.611, -6.671, 13.748], [-4.1, -6.512, 13.728], [-4.086, 1.371, 13.693], [-4.174, -2.54, 13.632], [-7.481, 2.998, 15.39], [-10.61, 6.304, 15.095], [-8.029, 5.536, 15.065], [-9.025, 1.066, 15.398], [-6.786, 0.289, 15.401], [-9.83, 3.864, 15.295], [-8.244, -1.631, 15.309], [-11.283, 1.854, 15.299], [-9.98, -3.327, 15.391], [-12.948, -0.033, 15.278], [-10.591, -0.84, 15.091], [-11.769, -4.893, 15.435], [-9.324, -5.688, 15.433], [-12.39, -2.476, 15.422], [-11.055, -7.354, 15.427], [-14.172, -4.076, 15.448], [-8.334, 4.067, 17.302], [-5.924, 3.236, 17.292], [-8.999, 6.488, 17.249], [-9.946, 2.256, 17.287], [-7.611, 1.482, 17.334], [-10.719, 4.781, 17.289], [-9.235, -0.385, 17.277], [-6.873, -1.127, 17.318], [-10.941, -2.093, 17.298], [-8.55, -2.908, 17.305], [-11.583, 0.399, 17.252], [-12.722, -3.843, 17.374], [-10.32, -4.619, 17.378], [-13.335, -1.326, 17.339], [-12.074, -6.345, 17.321], [-9.66, -7.095, 17.372], [-9.212, 5.073, 19.258], [-6.829, 4.316, 19.258], [-4.446, 3.56, 19.258], [-10.914, 3.308, 19.258], [-8.531, 2.551, 19.258], [-6.148, 1.795, 19.258], [-10.233, 0.786, 19.258], [-7.85, 0.029, 19.258], [-11.935, -0.979, 19.258], [-9.552, -1.736, 19.258], [-7.169, -2.492, 19.258], [-13.637, -2.745, 19.258], [-11.254, -3.501, 19.258], [-8.871, -4.258, 19.258], [-12.956, -5.266, 19.258], [-10.573, -6.023, 19.258], [-7.169, 2.887, 21.259], [-10.233, 6.166, 21.259], [-7.85, 5.409, 21.259], [-8.871, 1.122, 21.259], [-6.488, 0.366, 21.259], [-9.552, 3.644, 21.259], [-8.19, -1.4, 21.259], [-11.254, 1.879, 21.259], [-9.893, -3.165, 21.259], [-12.956, 0.113, 21.259], [-10.573, -0.643, 21.259], [-11.595, -4.93, 21.259], [-9.212, -5.687, 21.259], [-12.276, -2.408, 21.259], [-10.914, -7.452, 21.259], [-13.978, -4.174, 21.259]]}, "structure_relaxed_by_DFT": {"cell_angstrom": [[-5.447, 4.035, 0.0], [-5.447, -12.104, 0.0], [0.0, 0.0, 26.759]], "elements": ["B", "B", "B", "B", "B", "B", "B", "B", "Ru", "Ru", "Ru", "Ru", "Ru", "Ru", "Ru", "Ru", "B", "B", "B", "B", "B", "B", "B", "B", "B", "B", "B", "B", "B", "B", "B", "B", "Ru", "Ru", "Ru", "Ru", "Ru", "Ru", "Ru", "Ru", "B", "B", "B", "B", "B", "B", "B", "B", "B", "B", "B", "B", "B", "B", "B", "B", "Ru", "Ru", "Ru", "Ru", "Ru", "Ru", "Ru", "Ru", "B", "B", "B", "B", "B", "B", "B", "B", "B", "B", "B", "B", "B", "B", "B", "B", "Ru", "Ru", "Ru", "Ru", "Ru", "Ru", "Ru", "Ru", "B", "B", "B", "B", "B", "B", "B", "B", "Ni", "Ni", "Ni", "Ni", "Ni", "Ni", "Ni", "Ni", "Ni", "Ni", "Ni", "Ni", "Ni", "Ni", "Ni", "Ni", "Ni", "Ni", "Ni", "Ni", "Ni", "Ni", "Ni", "Ni", "Ni", "Ni", "Ni", "Ni", "Ni", "Ni", "Ni", "Ni", "Ni", "Ni", "Ni", "Ni", "Ni", "Ni", "Ni", "Ni", "Ni", "Ni", "Ni", "Ni", "Ni", "Ni", "Ni", "Ni", "Ni", "Ni", "Ni", "Ni", "Ni", "Ni", "Ni", "Ni", "Ni", "Ni", "Ni", "Ni", "Ni", "Ni", "Ni", "Ni"], "positions_angstrom": [[-7.119, -6.628, 5.5], [-7.119, -2.593, 5.5], [-7.119, -10.663, 5.5], [-1.672, -2.593, 5.5], [-4.396, -9.51, 5.5], [-4.396, -5.475, 5.5], [-4.396, 2.594, 5.5], [-4.396, -1.441, 5.5], [-7.941, -4.648, 5.904], [-2.494, -4.648, 5.904], [-7.941, -8.683, 5.904], [-2.494, -0.614, 5.904], [-5.218, -11.49, 5.906], [-5.218, -7.455, 5.906], [-5.218, 0.614, 5.906], [-5.218, -3.42, 5.906], [-5.989, -5.476, 6.182], [-5.989, -1.441, 6.182], [-5.989, -9.51, 6.182], [-5.989, 2.594, 6.182], [-8.714, -6.627, 6.18], [-3.267, -6.627, 6.18], [-3.267, 1.442, 6.18], [-3.267, -2.593, 6.18], [-5.612, -6.604, 7.791], [-5.612, -2.57, 7.791], [-5.612, -10.639, 7.791], [-5.612, 1.465, 7.791], [-8.335, -5.5, 7.791], [-2.888, -5.5, 7.791], [-8.335, -9.535, 7.791], [-2.888, -1.465, 7.791], [-6.379, -4.644, 8.297], [-6.379, -0.609, 8.297], [-6.379, -8.679, 8.297], [-0.932, -0.609, 8.297], [-9.101, -7.46, 8.296], [-3.655, -7.46, 8.296], [-3.655, 0.609, 8.296], [-3.655, -3.425, 8.296], [-4.43, -9.532, 8.753], [-4.43, -5.498, 8.753], [-4.43, 2.572, 8.753], [-4.43, -1.463, 8.753], [-7.154, -6.607, 8.753], [-7.154, -2.572, 8.753], [-7.154, -10.642, 8.753], [-1.707, -2.572, 8.753], [-9.528, -6.592, 10.237], [-4.101, -6.593, 10.242], [-4.081, 1.472, 10.218], [-4.09, -2.568, 10.225], [-6.82, -5.503, 10.242], [-6.817, -1.472, 10.228], [-6.807, -9.541, 10.23], [-1.359, -1.474, 10.222], [-4.872, -8.675, 10.717], [-4.878, -4.639, 10.711], [-4.858, 3.425, 10.691], [-4.86, -0.609, 10.695], [-7.585, -7.453, 10.732], [-7.603, -3.418, 10.719], [-2.146, 0.602, 10.68], [-2.135, -3.432, 10.696], [-8.36, -5.497, 11.231], [-2.914, -5.492, 11.205], [-8.342, -9.549, 11.188], [-2.897, -1.48, 11.173], [-5.635, -6.591, 11.233], [-5.635, -2.559, 11.191], [-5.623, -10.639, 11.193], [-5.616, 1.474, 11.178], [-8.013, -6.58, 12.772], [-8.008, -2.544, 12.732], [-2.542, 1.462, 12.727], [-2.512, -2.573, 12.709], [-5.288, -9.545, 12.747], [-5.288, -5.471, 12.761], [-5.23, 2.536, 12.726], [-5.277, -1.468, 12.706], [-8.819, -4.608, 13.116], [-3.304, -4.569, 13.088], [-8.778, -8.652, 13.044], [-3.252, -0.615, 13.061], [-6.054, -7.462, 13.144], [-6.062, -3.42, 13.089], [-6.054, -11.559, 13.033], [-5.982, 0.55, 13.036], [-6.865, -5.429, 13.751], [-6.86, -1.417, 13.744], [-6.865, -9.57, 13.66], [-1.325, -1.531, 13.645], [-9.605, -6.665, 13.737], [-4.107, -6.514, 13.706], [-4.077, 1.381, 13.684], [-4.153, -2.53, 13.609], [-7.405, 3.026, 15.397], [-10.556, 6.229, 15.184], [-8.03, 5.504, 15.102], [-9.035, 1.146, 15.412], [-6.786, 0.289, 15.398], [-9.811, 3.766, 15.325], [-8.278, -1.604, 15.343], [-11.346, 1.847, 15.357], [-9.989, -3.312, 15.394], [-12.957, -0.033, 15.307], [-10.584, -0.778, 15.182], [-11.77, -4.906, 15.445], [-9.319, -5.676, 15.452], [-12.359, -2.467, 15.436], [-11.01, -7.364, 15.437], [-14.144, -4.078, 15.453], [-8.331, 4.055, 17.326], [-5.901, 3.245, 17.336], [-8.972, 6.482, 17.279], [-9.961, 2.246, 17.336], [-7.602, 1.504, 17.356], [-10.718, 4.775, 17.294], [-9.236, -0.344, 17.307], [-6.889, -1.115, 17.348], [-10.94, -2.076, 17.326], [-8.576, -2.897, 17.332], [-11.608, 0.402, 17.297], [-12.708, -3.841, 17.401], [-10.324, -4.615, 17.403], [-13.338, -1.328, 17.363], [-12.044, -6.348, 17.344], [-9.634, -7.095, 17.392], [-9.221, 5.075, 19.297], [-6.838, 4.318, 19.297], [-4.455, 3.562, 19.297], [-10.924, 3.309, 19.297], [-8.54, 2.553, 19.297], [-6.158, 1.796, 19.297], [-10.243, 0.788, 19.297], [-7.86, 0.031, 19.297], [-11.945, -0.978, 19.297], [-9.562, -1.734, 19.297], [-7.179, -2.491, 19.297], [-13.647, -2.743, 19.297], [-11.264, -3.499, 19.297], [-8.881, -4.256, 19.297], [-12.966, -5.264, 19.297], [-10.583, -6.021, 19.297], [-7.179, 2.889, 21.298], [-10.243, 6.167, 21.298], [-7.86, 5.411, 21.298], [-8.881, 1.124, 21.298], [-6.498, 0.367, 21.298], [-9.562, 3.646, 21.298], [-8.2, -1.398, 21.298], [-11.264, 1.88, 21.298], [-9.902, -3.163, 21.298], [-12.966, 0.115, 21.298], [-10.583, -0.641, 21.298], [-11.604, -4.928, 21.298], [-9.221, -5.685, 21.298], [-12.285, -2.407, 21.298], [-10.924, -7.45, 21.298], [-13.987, -4.172, 21.298]]}, "notes_on_the_results": {"warnings": ["The ceramic's top, from which the height is taken, is at its highest B, and 0.26 Å above the bare face's. Of the atoms in its outer 1 Å, 8 of 16 B have risen by 0.12 to 0.26 Å and 2 of 16 B have sunk by 0.10 to 0.11 Å. The rest have kept their heights within 0.1 Å.", "By PET-MAD's energies of known phases, these two would react, by 0.18 eV an atom. This is their contact before any new phase has grown."]}, "run_times": ["search of a film's placings with PET-MAD (160 atoms): 191 s on 16 vCPUs (AMD EPYC).", "r²SCAN+rVV10 relaxation of a slab (160 atoms): 541 s on 60 vCPUs (Intel Xeon).", "r²SCAN+rVV10 relaxation of a slab, 4 runs (64 to 96 atoms): 75 to 959 s each on 16 vCPUs (AMD EPYC, Intel Xeon)."]}